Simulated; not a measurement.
{"material": "amorphous Zr₀.₇Al₀.₃O₁.₈₅ on 4H-SiC", "family": "amorphous insulators on GaN and silicon carbide", "design": {"channel": "4H-SiC", "host": "Zr", "guest": "Al", "share": 0.3, "nitrogen": 0}, "what": "one cell of amorphous Zr₀.₇Al₀.₃O₁.₈₅", "formula": "Al12Zr28O74", "method": "Quenched from the melt with the learned potential PET-MAD, which also gave the vibrations, and relaxed with its cell in r²SCAN (our DFT code). The gap with vibrations is from one snapshot, so its difference from the gap at rest is noisy. A gap is at Γ. It passes over one filled level for every 20 anions, and up to as many empty ones that are spread over fewer than ten atoms. The optical permittivity is from r²SCAN in VASP.", "check_against_measurements": {"summary": "Barriers for holes were compared with 18 photoemission values from three groups, mostly of simple oxides on GaN. A change of insulator within one group's values was 0.63 eV off, against 1.03 eV for predicting no change, but among the metal oxides alone it was hardly better than predicting no change. Barriers for electrons failed the same check (1.6 eV off, no better than no change), and oxynitrides, the interface's own dipole and the other properties are unchecked.", "properties": {"barrier for holes": {"bar": "missed, with an error in a change of 0.63 eV, where 0.5 was allowed and predicting no change gives 1.03", "least_change_taken_as_resolved": "0.65 eV"}}, "failed": {"barrier for electrons": "an error in a change of 1.63 eV, against a bar of 0.50 and 1.60 for predicting no change"}}, "known_limit": "Against 12 measured cases on GaN and SiC, ten of this method's conduction edges were within about 0.8 eV, as often high as low. MgO's was about 3 eV too low, and that of an oxide of Al and Ti 1.5 eV too high. So a change in the barrier for electrons between insulators was no better than predicting none.", "caveats": ["By our own rule, a cell is partly crystallised if its cations' strongest Bragg peak is over half a perfect crystal's. Glassy ones have 0.15 to 0.4 of it, and some lie between.", "The hybrid's gaps of these glasses can miss those of real films by about 2 eV either way. Silica's is 9.9 eV against a measured 8.9 (Afanas'ev and Stesmans, 2000), and MgO's barriers on GaN are 2.3 eV for holes and 0.1 for electrons, against a measured 1.2 and 2.8 (Supardan and colleagues, 2019)."], "quench_ps": 13.8, "partly_crystallised": false, "density_g_cm3": 4.446, "optical_permittivity_zz": 3.832, "gap_ev": {"r2scan": 4.477, "hse06": 5.607, "dielectric_dependent_pbe0": 6.489, "dielectric_dependent_pbe0_with_vibrations": 6.128}, "cations": {"Al": {"anions_around": 4.25, "median_bond_angstrom": 1.791}, "Zr": {"anions_around": 6.321, "median_bond_angstrom": 2.11}}, "largest_force_left_ev_angstrom": 0.046, "structure_from_learned_potential": {"lattice_angstrom": [[11.513, 0.0, 0.0], [0.0, 11.513, 0.0], [0.0, 0.0, 11.513]], "sites_fractional": [["Zr", 0.8329, 0.9985, 0.8625], ["Al", 0.5618, 0.5965, 0.4633], ["Al", 0.6176, 0.9063, 0.7692], ["Al", 0.3079, 0.5145, 0.4708], ["Zr", 0.0805, 0.0315, 0.9964], ["O", 0.0352, 0.3199, 0.582], ["O", 0.9678, 0.6966, 0.3925], ["O", 0.8617, 0.8112, 0.1881], ["Zr", 0.5868, 0.2798, 0.1273], ["O", 0.512, 0.8316, 0.8565], ["O", 0.8662, 0.6664, 0.9953], ["O", 0.5998, 0.9543, 0.3983], ["Zr", 0.4434, 0.8668, 0.3211], ["O", 0.8216, 0.1569, 0.749], ["O", 0.794, 0.0576, 0.2538], ["O", 0.1466, 0.5611, 0.7576], ["O", 0.3551, 0.8884, 0.4813], ["O", 0.4377, 0.5305, 0.3921], ["O", 0.2901, 0.738, 0.7256], ["Al", 0.2963, 0.2137, 0.9923], ["O", 0.6977, 0.3277, 0.8148], ["Zr", 0.4454, 0.2601, 0.6067], ["Al", 0.6505, 0.0215, 0.2693], ["Zr", 0.234, 0.3912, 0.2061], ["O", 0.9465, 0.9077, 0.9676], ["O", 0.2085, 0.4417, 0.3824], ["Zr", 0.0211, 0.4515, 0.7041], ["O", 0.3993, 0.197, 0.7713], ["O", 0.5295, 0.3971, 0.6905], ["Al", 0.7633, 0.4826, 0.2955], ["O", 0.9811, 0.9938, 0.7545], ["Zr", 0.87, 0.6321, 0.5229], ["Zr", 0.5714, 0.1995, 0.849], ["O", 0.7066, 0.3397, 0.2885], ["O", 0.5347, 0.7497, 0.4471], ["O", 0.5312, 0.2877, 0.4516], ["O", 0.8655, 0.5169, 0.6849], ["Zr", 0.7235, 0.5584, 0.0017], ["O", 0.2696, 0.6578, 0.5149], ["Zr", 0.0089, 0.1652, 0.6952], ["O", 0.9866, 0.3097, 0.804], ["Zr", 0.1384, 0.6905, 0.6285], ["O", 0.8465, 0.4272, 0.9903], ["Zr", 0.0304, 0.401, 0.4136], ["Zr", 0.3207, 0.8384, 0.872], ["O", 0.6896, 0.2143, 0.0022], ["O", 0.5919, 0.6656, 0.0799], ["O", 0.8228, 0.542, 0.1739], ["O", 0.4244, 0.7135, 0.2344], ["Zr", 0.4178, 0.202, 0.3381], ["Zr", 0.2104, 0.0402, 0.244], ["O", 0.9791, 0.2512, 0.3527], ["O", 0.9337, 0.1323, 0.9534], ["O", 0.7261, 0.8724, 0.9751], ["O", 0.0897, 0.6956, 0.1606], ["O", 0.3343, 0.9616, 0.7313], ["Zr", 0.495, 0.5441, 0.213], ["O", 0.2551, 0.2273, 0.2723], ["O", 0.4375, 0.3571, 0.224], ["O", 0.6307, 0.0379, 0.8518], ["O", 0.7364, 0.3363, 0.5701], ["O", 0.2508, 0.6903, 0.961], ["O", 0.2493, 0.3541, 0.0297], ["O", 0.3554, 0.1504, 0.5013], ["O", 0.9444, 0.9285, 0.4131], ["O", 0.6015, 0.4504, 0.0949], ["O", 0.8714, 0.4829, 0.4062], ["O", 0.5683, 0.153, 0.2488], ["Zr", 0.5623, 0.8265, 0.0354], ["Zr", 0.2696, 0.7289, 0.1367], ["Zr", 0.9008, 0.0995, 0.3799], ["O", 0.3674, 0.4945, 0.8345], ["O", 0.671, 0.5692, 0.8399], ["O", 0.0498, 0.5457, 0.5478], ["O", 0.064, 0.4376, 0.2141], ["O", 0.0602, 0.9788, 0.1686], ["O", 0.2487, 0.86, 0.2578], ["Al", 0.6836, 0.2867, 0.4297], ["Zr", 0.9826, 0.5574, 0.1015], ["Zr", 0.9279, 0.9006, 0.5982], ["Zr", 0.2282, 0.004, 0.5335], ["O", 0.1815, 0.9209, 0.9171], ["O", 0.7445, 0.1489, 0.4671], ["O", 0.0656, 0.5025, 0.965], ["O", 0.6359, 0.566, 0.3233], ["O", 0.1785, 0.1221, 0.6571], ["O", 0.1369, 0.055, 0.4016], ["O", 0.9326, 0.0885, 0.5613], ["O", 0.3829, 0.0339, 0.2933], ["O", 0.4563, 0.2205, 0.9984], ["O", 0.7844, 0.8007, 0.5191], ["Zr", 0.998, 0.8192, 0.2797], ["Al", 0.738, 0.1899, 0.6215], ["Al", 0.2801, 0.0992, 0.7697], ["Zr", 0.2343, 0.5192, 0.9335], ["O", 0.2292, 0.1077, 0.0839], ["O", 0.5626, 0.8716, 0.6313], ["O", 0.1991, 0.156, 0.8837], ["O", 0.4784, 0.6111, 0.614], ["O", 0.5709, 0.9168, 0.1855], ["O", 0.7707, 0.9064, 0.7266], ["O", 0.3331, 0.4174, 0.59], ["Al", 0.8537, 0.811, 0.0385], ["Al", 0.6432, 0.8508, 0.5005], ["O", 0.3821, 0.8452, 0.0447], ["O", 0.9621, 0.7319, 0.6453], ["Al", 0.4149, 0.4969, 0.6953], ["Zr", 0.4104, 0.7753, 0.6038], ["Zr", 0.6919, 0.4729, 0.697], ["Zr", 0.8406, 0.2808, 0.9098], ["O", 0.6918, 0.5764, 0.5469], ["O", 0.1192, 0.8728, 0.5829], ["O", 0.3091, 0.5478, 0.1397], ["O", 0.5914, 0.169, 0.6636]]}, "structure_after_r2scan": {"lattice_angstrom": [[11.325, -0.008, 0.069], [-0.008, 11.653, 0.234], [0.069, 0.234, 11.503]], "sites_fractional": [["Zr", 0.8335, 0.9939, 0.8641], ["Al", 0.5641, 0.5943, 0.4582], ["Al", 0.6126, 0.9101, 0.759], ["Al", 0.3093, 0.5085, 0.4728], ["Zr", 0.0832, 0.0363, 0.996], ["O", 0.04, 0.3162, 0.5855], ["O", 0.988, 0.715, 0.4133], ["O", 0.868, 0.804, 0.1943], ["Zr", 0.5738, 0.2853, 0.1138], ["O", 0.5142, 0.8257, 0.8509], ["O", 0.8725, 0.6702, 0.9966], ["O", 0.6038, 0.95, 0.3889], ["Zr", 0.4444, 0.8681, 0.3176], ["O", 0.8168, 0.1524, 0.7642], ["O", 0.7962, 0.0627, 0.2466], ["O", 0.1409, 0.5576, 0.7629], ["O", 0.354, 0.8772, 0.4782], ["O", 0.4393, 0.5305, 0.39], ["O", 0.2883, 0.7334, 0.7236], ["Al", 0.2865, 0.226, 0.9805], ["O", 0.6979, 0.3227, 0.8164], ["Zr", 0.4389, 0.2477, 0.6142], ["Al", 0.6486, 0.0291, 0.2606], ["Zr", 0.2377, 0.3936, 0.2036], ["O", 0.9615, 0.9042, 0.9688], ["O", 0.2142, 0.4341, 0.3847], ["Zr", 0.022, 0.4458, 0.7032], ["O", 0.3939, 0.1715, 0.7774], ["O", 0.5232, 0.3786, 0.7023], ["Al", 0.7648, 0.4865, 0.2978], ["O", 0.9792, 0.9907, 0.7513], ["Zr", 0.8714, 0.6302, 0.5262], ["Zr", 0.5719, 0.1919, 0.846], ["O", 0.707, 0.3489, 0.2989], ["O", 0.537, 0.7461, 0.4443], ["O", 0.522, 0.2917, 0.4571], ["O", 0.8645, 0.5111, 0.6819], ["Zr", 0.7294, 0.5588, 0.9947], ["O", 0.2723, 0.6499, 0.5164], ["Zr", 0.0071, 0.1675, 0.6972], ["O", 0.9825, 0.3056, 0.8051], ["Zr", 0.1364, 0.6893, 0.6253], ["O", 0.8378, 0.4219, 0.9838], ["Zr", 0.033, 0.4015, 0.4139], ["Zr", 0.3271, 0.8369, 0.8618], ["O", 0.6822, 0.2046, 0.0035], ["O", 0.5969, 0.6692, 0.0733], ["O", 0.823, 0.5375, 0.1689], ["O", 0.4325, 0.719, 0.2277], ["Zr", 0.4173, 0.2062, 0.3407], ["Zr", 0.2162, 0.0459, 0.2438], ["O", 0.9761, 0.255, 0.3591], ["O", 0.9326, 0.1243, 0.9595], ["O", 0.7356, 0.8729, 0.9803], ["O", 0.0943, 0.7088, 0.1746], ["O", 0.3378, 0.9537, 0.7112], ["Zr", 0.4989, 0.55, 0.2085], ["O", 0.253, 0.2279, 0.2708], ["O", 0.4333, 0.3624, 0.2234], ["O", 0.6227, 0.0273, 0.8556], ["O", 0.7416, 0.326, 0.5723], ["O", 0.2412, 0.7028, 0.9597], ["O", 0.2442, 0.362, 0.0283], ["O", 0.3524, 0.147, 0.5032], ["O", 0.9357, 0.9413, 0.4225], ["O", 0.6001, 0.4546, 0.0908], ["O", 0.8798, 0.4972, 0.4012], ["O", 0.5674, 0.1622, 0.2439], ["Zr", 0.5652, 0.8309, 0.0335], ["Zr", 0.2731, 0.735, 0.1362], ["Zr", 0.8873, 0.1079, 0.3819], ["O", 0.3676, 0.4985, 0.8373], ["O", 0.6722, 0.5615, 0.8327], ["O", 0.0528, 0.5425, 0.5488], ["O", 0.0662, 0.4455, 0.225], ["O", 0.0661, 0.9788, 0.17], ["O", 0.2625, 0.8668, 0.2504], ["Al", 0.6766, 0.2905, 0.4361], ["Zr", 0.9882, 0.5739, 0.1189], ["Zr", 0.9267, 0.8943, 0.6035], ["Zr", 0.2371, 0.9987, 0.5396], ["O", 0.2098, 0.961, 0.8925], ["O", 0.7249, 0.1474, 0.4572], ["O", 0.0651, 0.513, 0.986], ["O", 0.6391, 0.5751, 0.3167], ["O", 0.1719, 0.1074, 0.6618], ["O", 0.1425, 0.0435, 0.4023], ["O", 0.8997, 0.106, 0.5714], ["O", 0.3877, 0.0389, 0.2998], ["O", 0.4495, 0.2335, 0.9912], ["O", 0.7843, 0.793, 0.5215], ["Zr", 0.0002, 0.8335, 0.2893], ["Al", 0.7498, 0.1745, 0.6163], ["Al", 0.2643, 0.076, 0.7847], ["Zr", 0.2305, 0.532, 0.9317], ["O", 0.2303, 0.1153, 0.0788], ["O", 0.5627, 0.867, 0.6239], ["O", 0.183, 0.174, 0.8766], ["O", 0.4828, 0.5984, 0.614], ["O", 0.5694, 0.9271, 0.1763], ["O", 0.7683, 0.9096, 0.7247], ["O", 0.3297, 0.4109, 0.5957], ["Al", 0.8632, 0.81, 0.0433], ["Al", 0.645, 0.847, 0.4942], ["O", 0.3822, 0.8493, 0.0342], ["O", 0.958, 0.7267, 0.6536], ["Al", 0.414, 0.4853, 0.6981], ["Zr", 0.4135, 0.7634, 0.6001], ["Zr", 0.6887, 0.4621, 0.6961], ["Zr", 0.8372, 0.2746, 0.9161], ["O", 0.6939, 0.5652, 0.5396], ["O", 0.117, 0.8689, 0.5865], ["O", 0.3113, 0.5544, 0.1375], ["O", 0.5949, 0.1619, 0.6638]]}, "run_times": ["r²SCAN and HSE06 on the channel's crystal in our DFT code (8 atoms): 8 s on 16 vCPUs (Intel Xeon).", "melt, quench and vibrations of the glass with PET-MAD, 6 runs (114 atoms): 1,701 to 1,749 s each on 4 vCPUs (AMD EPYC).", "r²SCAN relaxation of the glass in our DFT code, 6 runs (114 atoms): 88 to 669 s each on 16 vCPUs (AMD EPYC).", "levels of the glass in our DFT code, once with HSE06 and twice with dielectric-dependent PBE0, 6 runs (114 atoms): 209 to 320 s each on 16 vCPUs (AMD EPYC).", "melt and quench of the insulator on the channel with PET-MAD, 10 runs (277 atoms): 839 to 2,415 s each on 16 vCPUs (AMD EPYC, Intel Xeon).", "r²SCAN relaxation of the stack in our DFT code, 10 runs (373 atoms): 201 to 491 s each on 16 vCPUs (AMD EPYC, Intel Xeon)."]}